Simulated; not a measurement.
{"formula": "RbHg(HF2)F4", "space_group": "P-1", "property": "effective masses", "method": {"name": "r²SCAN without spin–orbit coupling or phonons, as the bare bands' conductivity masses, averaged over each edge's carriers at 300 K", "program": "The DFT code and BoltzTraP2 26.3.1"}, "notes": ["A carrier's mass is the harmonic mean over directions.", "The distance to the next band is the least at one k-point, among the states within 0.1 eV of the edge.", "A density-of-states mass gives the effective density of states at 300 K, and can lie under the conductivity mass where a band isn't parabolic.", "Spin–orbit coupling on its heavy atoms can change the masses markedly.", "Values are capped at 50 mₑ. A heavier mass is only rough, and the interpolation's noise can make it far too light.", "Coordinates of k are in the reciprocal axes of the conventional cell.", "The remaining notes are on the crystal's structure and ground state.", "The gap of a halide in r²SCAN is typically 25 to 35% too narrow, by our tests."], "caution": "Some of these results are doubtful; see the notes after them.", "structure": {"cell": {"a": 4.769, "b": 4.726, "c": 6.023, "alpha": 89.83, "beta": 97.23, "gamma": 99.82}, "sites": [["Rb", "1a", 0, 0, 0], ["Hg", "1h", 0.5, 0.5, 0.5], ["H", "1e", 0.5, 0.5, 0], ["F", "2i", 0.1544, 0.5499, 0.3121], ["F", "2i", 0.3026, 0.1364, 0.589], ["F", "2i", 0.4234, 0.6669, 0.8817]], "relaxed_in": "r²SCAN", "starting_structure": "a calculated one from the Alexandria database"}, "values": {"electron_mass_mₑ": "over 50", "electron_masses_by_direction_mₑ": {"at 24° from [11−1]": 28, "at 21° from [101]": "over 50", "at 13° from [1−1−1]": "over 50"}, "electron_density_of_states_mass_mₑ": 32, "effective_density_of_conduction_states_at_300_K_per_cm3": 4.5e+21, "conduction_bottom_at": "zone-boundary point k = (0.5, −0.5, 0)", "distance_to_the_next_conduction_band_eV": 4.72, "hole_mass_mₑ": 4.8, "hole_masses_by_direction_mₑ": {"at 9° from c": 2.0, "at 15° from b": 10, "at 12° from the normal to the bc plane": "over 50"}, "hole_density_of_states_mass_mₑ": 11, "effective_density_of_valence_states_at_300_K_per_cm3": 9e+20, "valence_top_at": "zone-boundary point k = (0, 0.5, 0)", "distance_to_the_next_valence_band_eV": 0.24}, "ground_state": {"method": "r²SCAN", "program": "dft", "energy_above_hull_meV_per_atom": 0, "magnetic_order": "none"}, "notes_on_the_results": {"notes": ["Electrons, whose edge lies at the zone-boundary point k = (0.5, −0.5, 0): 27.7 mₑ at 24° from [11−1], 52 at 21° from [101] and 290 at 13° from [1−1−1], with a harmonic mean of 51. Their density-of-states mass, with all bands and valleys, is 31.8 mₑ. At the edge's own wavevector, the next band lies 6.43 eV higher. Among the states within 0.1 eV of the edge, that vertical distance falls to about 4.72 eV.", "Holes, whose edge lies at the zone-boundary point k = (0, 0.5, 0): 1.97 mₑ at 9° from c, 10.4 at 15° from b and 66 at 12° from the normal to the bc plane, with a harmonic mean of 4.84. Their density-of-states mass, with all bands and valleys, is 10.8 mₑ. At the edge's own wavevector, the next band lies 0.36 eV lower. Among the states within 0.1 eV of the edge, that vertical distance falls to about 0.24 eV.", "The gap of these bands, 1.36 eV, is well under HSE06's with spin–orbit coupling, 2.77, so their edges may be other states than the real ones, or have other shapes.", "The remaining notes are on the crystal's structure and ground state.", "The crystal's relaxation moved far from the starting structure."], "on_the_method": {"known_error": "We have no test on bands as narrow as its electrons' and holes', whose masses depend strongly on the functional, and whose real carriers often hop as small polarons."}}, "run_times": {"this_property": ["r²SCAN single point with band energies, 4 runs (9 atoms, 75 k-points): from 4 s (bands at 300 k-points) to 11 s (bands at 320 k-points) on 16 vCPUs, summing to 25 s.", "r²SCAN single point with band energies (9 atoms, 75 k-points, bands at 1 k-point): 5 s on 4 vCPUs (Intel Xeon).", "BoltzTraP2, band interpolation and Boltzmann transport (9 atoms, 4 bands, 467 irreducible k-points): 6 s on 4 vCPUs (AMD EPYC).", "Together these used 7.4 vCPU-minutes."]}}